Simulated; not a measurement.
{"material": "amorphous Ge₈Te₆₀S₃₂", "nominal_atomic_percent": {"Ge": 8.0, "S": 32.0, "Te": 60.0}, "how_its_cells_were_made": "A learned potential (a NEP) cooled 6 melts of about 100 atoms (starting temperature 1200 K) at 0.7 K/ps, under 0.3 GPa, and another, PET-MAD, annealed them. VASP, in r²SCAN+rVV10 without spin, then relaxed each glass's atoms and volume at 0 K. The melts were cooled under a load, which was chosen to bring six trial glasses near their measured densities. So fast a quench leaves more disorder than a real glass has, and the composition may really crystallise or unmix.", "cell": "Number 3 of 6. One cell's values scatter about the glass's.", "atoms_in_the_cell": {"Ge": 8, "S": 32, "Te": 60}, "structure": {"method": "A learned potential's quench, last relaxed in r²SCAN+rVV10 by our DFT code.", "cubic_cell_side_angstrom": 14.841, "positions_angstrom": {"Ge": [[3.83, 10.75, 7.24], [11.94, 7.94, 8.52], [2.56, 7.49, 7.53], [13.07, 8.96, 5.46], [9.78, 8.76, 5.92], [2.98, 9.35, 10.43], [8.86, 9.45, 9.18], [5.73, 8.22, 8.69]], "S": [[10.66, 6.99, 6.98], [3.18, 11.26, 9.33], [3.87, 6.0, 1.96], [13.3, 6.79, 4.92], [4.6, 6.6, 7.69], [9.14, 5.37, 13.48], [7.81, 7.47, 8.83], [14.72, 10.22, 4.64], [5.01, 8.49, 10.79], [2.44, 9.31, 6.24], [10.15, 4.57, 4.59], [13.29, 9.47, 7.63], [7.64, 10.82, 10.31], [2.08, 10.1, 12.33], [1.61, 7.85, 9.53], [4.32, 11.12, 1.98], [3.93, 12.64, 6.22], [9.35, 8.42, 0.82], [6.18, 0.94, 8.58], [2.61, 13.36, 14.5], [3.68, 3.2, 7.6], [13.71, 11.05, 3.02], [9.3, 10.47, 7.24], [0.23, 7.66, 1.7], [11.2, 9.74, 4.51], [4.67, 8.76, 14.21], [6.1, 0.33, 4.96], [5.9, 9.97, 7.34], [10.78, 8.84, 10.21], [8.12, 7.78, 4.79], [1.44, 5.84, 6.61], [1.94, 2.9, 3.18]], "Te": [[11.77, 1.39, 10.44], [8.91, 13.97, 10.5], [12.82, 8.12, 1.68], [11.81, 3.9, 8.15], [5.85, 6.7, 14.61], [0.91, 1.0, 12.18], [6.64, 13.39, 9.09], [11.84, 14.41, 12.69], [8.51, 2.79, 4.37], [3.26, 4.89, 13.41], [5.3, 0.41, 2.55], [6.64, 2.34, 13.63], [4.84, 3.68, 2.28], [12.59, 9.72, 14.15], [2.13, 1.12, 6.52], [4.15, 0.53, 14.39], [12.65, 12.05, 11.44], [0.4, 4.56, 12.59], [5.33, 14.29, 11.97], [0.3, 14.09, 14.27], [13.89, 2.9, 6.68], [9.02, 14.63, 1.59], [8.08, 10.87, 13.03], [7.33, 6.39, 12.27], [11.42, 11.84, 0.59], [11.92, 5.55, 0.61], [9.68, 0.68, 6.57], [13.25, 5.9, 9.57], [14.36, 12.85, 9.46], [2.65, 12.05, 3.52], [2.54, 0.46, 3.12], [8.92, 0.74, 13.76], [4.69, 4.08, 11.19], [0.35, 1.45, 8.64], [13.04, 14.3, 5.5], [0.79, 6.71, 4.36], [8.83, 10.66, 1.1], [6.4, 3.95, 5.68], [9.52, 13.47, 4.59], [13.31, 14.69, 2.69], [5.5, 11.73, 13.05], [11.3, 1.53, 2.0], [12.19, 3.38, 12.54], [4.23, 7.46, 3.87], [6.87, 12.93, 5.25], [8.23, 1.98, 9.4], [7.5, 4.42, 8.14], [0.73, 13.44, 6.04], [14.5, 7.21, 12.46], [1.89, 13.81, 10.61], [10.9, 5.61, 11.62], [13.42, 4.05, 2.3], [9.48, 6.49, 3.19], [0.73, 11.52, 1.47], [5.75, 9.62, 3.22], [7.3, 3.97, 0.96], [2.26, 8.18, 13.8], [10.88, 13.78, 8.5], [1.04, 3.52, 0.98], [2.44, 3.88, 9.42]]}}, "density": {"method": "The volume that VASP's r²SCAN+rVV10 gave after the learned potential's quench.", "known_error": "It was about 4% under the measured density in 32 chalcogenide glasses and films.", "g_per_cm3": 4.71}, "thermal_conductivity": {"method": "Calculated by the harmonic theory of Allen and Feldman, in r²SCAN+rVV10 without spin, by our plane-wave PAW DFT code. That relaxed the cell's atoms again at its volume, to 0.003 eV/Å, and found its force constants by perturbation theory, at 300 eV and Γ. They were interpolated to 4×4×4 wavevectors. The long-ranged forces of the Born charges are left out in this cell, where the filled and empty levels at that k-point, which may be a defect's, lie within 0.5 eV, and the levels there are smeared by 0.05 eV. A mode's diffusivity sums its couplings to the others by the heat flux, and we gave that sum's delta function a Gaussian's standard deviation of 0.35 meV, which is four spacings of the lower half of the modes. The modes have Bose–Einstein statistics, and the structure is frozen at every temperature. Anharmonicity, the long free paths of sound waves, any electrons' heat and a film's interfaces are left out.", "known_error": "It usually reads low, and it failed its check on changes. For about 35 chalcogenide glasses and films at room temperature, it gave a median of about 0.75 of the measured value, and 0.6 to 1.15 for eight in ten. Most bulk selenides read about 0.7, as did Ge₂Sb₂Te₅, the best-measured film, while one laboratory's films and two Te-rich glasses mostly read high. It followed the changes among bulk Ge–Ga–Se glasses, but among like tellurides it did worse than assuming none. Other temperatures are unchecked, and many such glasses soften or crystallise below 600 K.", "cautions": ["Some of these results are doubtful; see the notes after them."], "at_300_k_w_per_m_k": 0.138, "along_x_y_and_z_at_300_k_w_per_m_k": [0.15, 0.124, 0.139], "by_temperature_w_per_m_k": {"100 K": 0.128, "150 K": 0.133, "200 K": 0.136, "250 K": 0.137, "300 K": 0.138, "400 K": 0.138, "500 K": 0.139, "600 K": 0.139}, "notes_on_the_results": {"cautions": ["In this cell, some interpolated modes away from Γ are imaginary, and are left out."]}}, "run_times": ["r²SCAN+rVV10 relaxation, perturbation theory and Allen–Feldman sums in our DFT code (100 atoms): 1,028 s on 16 vCPUs (AMD EPYC)."]}